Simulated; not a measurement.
{"formula": "CdCrO4", "space_group": "Cmcm", "property": "electronic permittivity and Born charges", "method": {"name": "HSE06 perturbation theory, with the ions held, on the structure from r²SCAN", "program": "dft", "known_error": "In our tests of HSE06 on 19 crystals without moments, the electronic permittivity was typically 2% from the measured one, and at worst 35% too low."}, "notes": ["The indices and the reflectance, at normal incidence, hold well below the gap and above the vibrations, and the polarisability is by Clausius and Mossotti's relation. A single permittivity is a mean over directions, and the single index and the reflectance follow from the mean electronic permittivity. The principal indices are listed lowest first, and the birefringence is their spread.", "Tensors have x along a and y in the plane of a and b, and a Born tensor is that of the atom at its site's listed position, with a row for each direction of the field. An element's sites are numbered in the structure's order.", "The structure's stability wasn't tested in HSE06.", "The remaining notes are on the crystal's structure and ground state.", "The gap in r²SCAN is typically 20 to 30% too narrow, by our tests."], "structure": {"cell": {"a": 5.678, "b": 8.697, "c": 6.963}, "sites": [["Cd", "4a", 0, 0, 0], ["Cr", "4c", 0, 0.361, 0.25], ["O", "8f", 0, 0.2555, 0.0596], ["O", "8g", 0.2424, 0.4709, 0.25]], "relaxed_in": "r²SCAN", "starting_structure": "a calculated one from the Materials Project"}, "values": {"electronic_permittivity": 3.63, "refractive_index": 1.9, "principal_refractive_indices": [1.845, 1.888, 1.977], "birefringence": 0.132, "reflectance_below_the_gap": 0.097, "electronic_polarisability_Å3_per_formula_unit": 9.58, "electronic_permittivity_tensor": [[3.91, 0, 0], [0, 3.56, 0], [0, 0, 3.41]], "born_charges_e": [{"site": "Cd", "mean": 2.84, "tensor": [[3.14, 0, 0], [0, 2.81, -0.84], [0, 0.67, 2.58]]}, {"site": "Cr", "mean": 3.59, "tensor": [[4.12, 0, 0], [0, 3.51, 0], [0, 0, 3.13]]}, {"site": "O1", "mean": -1.36, "tensor": [[-0.48, 0, 0], [0, -1.74, -1.14], [0, -1.33, -1.86]]}, {"site": "O2", "mean": -1.86, "tensor": [[-3.15, -1.41, 0], [-1.36, -1.42, 0], [0, 0, -1.0]]}]}, "ground_state": {"method": "r²SCAN", "program": "dft", "energy_above_hull_meV_per_atom": 0, "magnetic_order": "none"}, "run_times": {"this_property": ["HSE06 single point (12 atoms, 36 k-points): 8 s on 16 vCPUs (AMD EPYC).", "HSE06 DFPT permittivity and Born charges with their ground state (12 atoms, 36 k-points, further k-points of its own for the field's response): 60 s on 16 vCPUs (Intel Xeon).", "Together these used 18 vCPU-minutes."]}}